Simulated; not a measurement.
{"series": "Ions by the loss of I from AlF₃₋ₙIₙ, in the gas", "what_changes": "the number of F ligands that I replaces, n", "about": "These values are gathered from the members' own records, and the series may have further members that aren't given here. A pair of members is compared in the methods that have both. The methods disagree on it if two put it in opposite orders, each by more than any stated margin, and it's otherwise too close to tell if one is within that margin. Signs are counted likewise. A percentage is null where the mean size is within the margin. Agreement between methods doesn't show that they're right.", "quantities": [{"quantity": "the threshold at 0 K of dissociative attachment, with the electron on what is lost, in eV", "methods_and_checks": ["A threshold is the least energy that an electron has to bring for the parts at rest, with no barrier or resonance calculated, and a negative one means that the step gives out energy. Single points in PySCF, in a triple-zeta basis with diffuse functions (quadruple zeta for CCSD(T)), on ωB97X-D3(BJ) structures, with a shared spin–orbit shift and, unless the value is vertical, zero-point energy. A member may never have been made. Each ion has the lowest form that any start reached. Other isomers weren't searched for, and may lie lower. Thresholds of attachment aren't checked against measurements."], "members": [{"member": "e⁻ + AlF2I → AlF2 + I⁻", "ωB97M-V": 0.54, "PBE0-D3(BJ)": 0.44, "r²SCAN-D4": 0.4, "B2GP-PLYP-D3(BJ)": 0.54, "CCSD(T)": 0.51}, {"member": "e⁻ + AlFI2 → AlFI + I⁻", "ωB97M-V": 0.45, "PBE0-D3(BJ)": 0.37, "r²SCAN-D4": 0.32, "B2GP-PLYP-D3(BJ)": 0.47, "CCSD(T)": 0.44}, {"member": "e⁻ + AlI3 → AlI2 + I⁻", "ωB97M-V": 0.38, "PBE0-D3(BJ)": 0.31, "r²SCAN-D4": 0.24, "B2GP-PLYP-D3(BJ)": 0.4, "CCSD(T)": 0.37}], "agreement": {"margin": 0.05, "all methods": {"on_each_member's_sign": {"agree": 3, "disagree": 0}, "on_each_pair's_order": {"agree": 3, "disagree": 0}}, "PBE0-D3(BJ) against ωB97M-V": {"on_each_member's_sign": {"agree": 3, "disagree": 0}, "on_each_pair's_order": {"agree": 3, "disagree": 0}, "mean_difference": -0.0833, "mean_absolute_difference_as_percent_of_the_mean_size": 18.2, "mean_absolute_difference_in_changes_between_members_as_percent_of_their_mean_size": 18.8}, "r²SCAN-D4 against ωB97M-V": {"on_each_member's_sign": {"agree": 3, "disagree": 0}, "on_each_pair's_order": {"agree": 3, "disagree": 0}, "mean_difference": -0.137, "mean_absolute_difference_as_percent_of_the_mean_size": 29.9, "mean_absolute_difference_in_changes_between_members_as_percent_of_their_mean_size": 6.3}, "B2GP-PLYP-D3(BJ) against ωB97M-V": {"on_each_member's_sign": {"agree": 3, "disagree": 0}, "on_each_pair's_order": {"agree": 3, "disagree": 0}, "mean_difference": 0.0133, "mean_absolute_difference_as_percent_of_the_mean_size": 2.9, "mean_absolute_difference_in_changes_between_members_as_percent_of_their_mean_size": 12.5}, "CCSD(T) against ωB97M-V": {"on_each_member's_sign": {"agree": 3, "disagree": 0}, "on_each_pair's_order": {"agree": 3, "disagree": 0}, "mean_difference": -0.0167, "mean_absolute_difference_as_percent_of_the_mean_size": 3.6, "mean_absolute_difference_in_changes_between_members_as_percent_of_their_mean_size": 12.5}}}, {"quantity": "the threshold at 0 K of dissociative ionisation, in eV", "methods_and_checks": ["A threshold is the least energy that an electron has to bring for the parts at rest, with no barrier or resonance calculated, and a negative one means that the step gives out energy. Single points in PySCF, in a triple-zeta basis with diffuse functions (quadruple zeta for CCSD(T)), on ωB97X-D3(BJ) structures, with a shared spin–orbit shift and, unless the value is vertical, zero-point energy. A member may never have been made. Each ion has the lowest form that any start reached. Other isomers weren't searched for, and may lie lower. The check that follows covers only the members that are marked as within it. On 16 measured thresholds of dissociative ionisation (of halomethanes, three hydrides and three carbonyls), ωB97M-V is off by a mean of 0.25 eV (2.1%), which passes the limit of 3% that was set beforehand, as do its trends."], "members": [{"member": "e⁻ + AlF2I → AlF2⁺ + I + 2 e⁻", "ωB97M-V": 12.03, "PBE0-D3(BJ)": 12.2, "r²SCAN-D4": 12.21, "B2GP-PLYP-D3(BJ)": 12.12, "CCSD(T)": 12.08}, {"member": "e⁻ + AlFI2 → AlFI⁺ + I + 2 e⁻", "ωB97M-V": 11.07, "PBE0-D3(BJ)": 11.21, "r²SCAN-D4": 11.22, "B2GP-PLYP-D3(BJ)": 11.1, "CCSD(T)": 11.12}, {"member": "e⁻ + AlI3 → AlI2⁺ + I + 2 e⁻", "ωB97M-V": 10.45, "PBE0-D3(BJ)": 10.56, "r²SCAN-D4": 10.54, "B2GP-PLYP-D3(BJ)": 10.44, "CCSD(T)": 10.46}], "agreement": {"margin": 0.05, "all methods": {"on_each_member's_sign": {"agree": 3, "disagree": 0}, "on_each_pair's_order": {"agree": 3, "disagree": 0}}, "PBE0-D3(BJ) against ωB97M-V": {"on_each_member's_sign": {"agree": 3, "disagree": 0}, "on_each_pair's_order": {"agree": 3, "disagree": 0}, "mean_difference": 0.14, "mean_absolute_difference_as_percent_of_the_mean_size": 1.3, "mean_absolute_difference_in_changes_between_members_as_percent_of_their_mean_size": 3.8}, "r²SCAN-D4 against ωB97M-V": {"on_each_member's_sign": {"agree": 3, "disagree": 0}, "on_each_pair's_order": {"agree": 3, "disagree": 0}, "mean_difference": 0.14, "mean_absolute_difference_as_percent_of_the_mean_size": 1.3, "mean_absolute_difference_in_changes_between_members_as_percent_of_their_mean_size": 5.7}, "B2GP-PLYP-D3(BJ) against ωB97M-V": {"on_each_member's_sign": {"agree": 3, "disagree": 0}, "on_each_pair's_order": {"agree": 3, "disagree": 0}, "mean_difference": 0.0367, "mean_absolute_difference_as_percent_of_the_mean_size": 0.4, "mean_absolute_difference_in_changes_between_members_as_percent_of_their_mean_size": 6.3}, "CCSD(T) against ωB97M-V": {"on_each_member's_sign": {"agree": 3, "disagree": 0}, "on_each_pair's_order": {"agree": 3, "disagree": 0}, "mean_difference": 0.0367, "mean_absolute_difference_as_percent_of_the_mean_size": 0.3, "mean_absolute_difference_in_changes_between_members_as_percent_of_their_mean_size": 2.5}}}, {"quantity": "the threshold at 0 K of dissociative attachment, with the electron on what remains, in eV", "methods_and_checks": ["A threshold is the least energy that an electron has to bring for the parts at rest, with no barrier or resonance calculated, and a negative one means that the step gives out energy. Single points in PySCF, in a triple-zeta basis with diffuse functions (quadruple zeta for CCSD(T)), on ωB97X-D3(BJ) structures, with a shared spin–orbit shift and, unless the value is vertical, zero-point energy. A member may never have been made. Each ion has the lowest form that any start reached. Other isomers weren't searched for, and may lie lower. Thresholds of attachment aren't checked against measurements."], "members": [{"member": "e⁻ + AlF2I → AlF2⁻ + I", "ωB97M-V": 1.38, "PBE0-D3(BJ)": 1.51, "r²SCAN-D4": 1.63, "B2GP-PLYP-D3(BJ)": 1.57, "CCSD(T)": 1.45}, {"member": "e⁻ + AlFI2 → AlFI⁻ + I", "ωB97M-V": 0.85, "PBE0-D3(BJ)": 1.03, "r²SCAN-D4": 1.13, "B2GP-PLYP-D3(BJ)": 1.07, "CCSD(T)": 0.95}, {"member": "e⁻ + AlI3 → AlI2⁻ + I", "ωB97M-V": 0.54, "PBE0-D3(BJ)": 0.74, "r²SCAN-D4": 0.84, "B2GP-PLYP-D3(BJ)": 0.77, "CCSD(T)": 0.65}], "agreement": {"margin": 0.05, "all methods": {"on_each_member's_sign": {"agree": 3, "disagree": 0}, "on_each_pair's_order": {"agree": 3, "disagree": 0}}, "PBE0-D3(BJ) against ωB97M-V": {"on_each_member's_sign": {"agree": 3, "disagree": 0}, "on_each_pair's_order": {"agree": 3, "disagree": 0}, "mean_difference": 0.17, "mean_absolute_difference_as_percent_of_the_mean_size": 18.4, "mean_absolute_difference_in_changes_between_members_as_percent_of_their_mean_size": 8.3}, "r²SCAN-D4 against ωB97M-V": {"on_each_member's_sign": {"agree": 3, "disagree": 0}, "on_each_pair's_order": {"agree": 3, "disagree": 0}, "mean_difference": 0.277, "mean_absolute_difference_as_percent_of_the_mean_size": 30.0, "mean_absolute_difference_in_changes_between_members_as_percent_of_their_mean_size": 6.0}, "B2GP-PLYP-D3(BJ) against ωB97M-V": {"on_each_member's_sign": {"agree": 3, "disagree": 0}, "on_each_pair's_order": {"agree": 3, "disagree": 0}, "mean_difference": 0.213, "mean_absolute_difference_as_percent_of_the_mean_size": 23.1, "mean_absolute_difference_in_changes_between_members_as_percent_of_their_mean_size": 4.8}, "CCSD(T) against ωB97M-V": {"on_each_member's_sign": {"agree": 3, "disagree": 0}, "on_each_pair's_order": {"agree": 3, "disagree": 0}, "mean_difference": 0.0933, "mean_absolute_difference_as_percent_of_the_mean_size": 10.1, "mean_absolute_difference_in_changes_between_members_as_percent_of_their_mean_size": 4.8}}}]}